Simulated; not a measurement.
{"formula": "MoN", "space_group": "Pm-3m", "property": "surface energy and work function", "of": {"face": "(1 1 0)", "termination": "half a plane of Mo2N2, with MoN at 1.45 Å beneath it as cut"}, "method": {"name": "r²SCAN on a slab", "program": "dft", "known_error": "In our r²SCAN tests, work functions were 0.2 eV too low on average and up to 0.7 (37 faces of 16 crystals), and five elements' mean surface energies within 21% of measurement; compounds' are untested."}, "notes": ["The surface stress is rough: in our test on one face of a metal, it went from 0.8 to 1.9 N/m with the mesh and the thickness.", "The cut leaves half of one plane on each side, and a face that ends in a whole plane can have very different values.", "The cut breaks 33.8 Mo–Mo (2.89 Å) and 16.9 Mo–N (2.05 Å) bonds per nm², for the two new faces together.", "The slab is bare and stoichiometric. A learned potential (PET-OMat) chose its cut and starting positions, from which r²SCAN relaxed it. A reconstruction may have been missed, and no other thickness was tried."], "caution": "The crystal's structure or ground state is in some doubt; see the notes after the results.", "structure": {"cell": {"a": 4.094}, "sites": [["Mo", "3c", 0, 0.5, 0.5], ["N", "3d", 0.5, 0, 0]], "relaxed_in": "r²SCAN", "starting_structure": "a calculated one from the Alexandria database", "slab": {"atoms": 30, "thickness_A": 14.5, "surface_cell": {"a": 4.09, "b": 5.79, "gamma": 90.0}}}, "values": {"surface_energy_J_per_m2": 1.92, "work_function_eV": 4.09, "tensile_surface_stress_averaged_over_directions_N_per_m": 1.3, "outer_atoms_move_out_from_slab_middle_A": {"Mo": -0.27, "N": 0.11}}, "measured": ["Measured on MoN (phase not stated): work function 5.33 eV (capacitor top electrode material)."], "ground_state": {"method": "r²SCAN", "program": "dft", "energy_above_hull_meV_per_atom": 102, "magnetic_order": "none"}, "notes_on_the_results": {"notes": ["The remaining notes are on the crystal's structure and ground state.", "Another structure of this formula, a measured one (COD 1532798) in space group P6_3mc, lies 69 meV per atom below the crystal."]}, "run_times": {"this_property": ["The learned potential PET-OMat, first guess at the structure, which DFT may not use (6 atoms): 12 s on 4 vCPUs (AMD EPYC).", "The learned potential PET-OMat, screening and relaxations of candidate slabs, 3 runs (at most 112 atoms): from 36 s (1 face) to 3.7 min (7 faces) on 16 vCPUs, summing to 5.1 min.", "r²SCAN relaxation in a fixed cell, 3 runs (cell with vacuum): from 14 s (24 atoms, 81 k-points, 6 steps) to 2.2 min (60 atoms, 28 k-points, 11 steps) on 16 vCPUs (AMD EPYC), summing to 3.1 min.", "r²SCAN single point, 4 runs: from 16 s (24 atoms, 196 k-points, cell with vacuum) to 73 s (60 atoms, 60 k-points, cell with vacuum) on 16 vCPUs, summing to 3.9 min.", "r²SCAN single point, 2 runs (6 atoms): 13 s (3,136 k-points) and 31 s (3,220 k-points) on 4 vCPUs (AMD EPYC).", "Together these used 3.3 vCPU-hours.", "These runs were for 3 cuts of its faces together."]}}